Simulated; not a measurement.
{"formula": "Li2CaPuCl8", "space_group": "P-1", "property": "relaxed structure and formation energy", "method": {"name": "r²SCAN+U (U = 1 eV on Pu)", "program": "dft", "known_error": "On 18 oxides and halides of Np and Pu in our tests, each left out of the fit of its elements' energies, it missed measured formation enthalpies by 0.04 eV per atom on average, but, partly against estimated enthalpies, it put some halides 0.05 to 0.27 too low."}, "notes": ["A learned potential took the relaxation's first steps, and DFT finished it. No distortion of lower symmetry was looked for, except any that an order of spins or orbitals brings, so the crystal may be unstable against one.", "The values with spin–orbit coupling rest on a further run, with no atom moved and the spins started along c. All the others leave it out.", "The hull is built from a list of measured and predicted phases of these elements, in the same method. Most of those were relaxed by a learned potential and then loosely by DFT, which in a few left the potential's cell as it was.", "The energies of the metals with a U, and of O₂, F₂ and Cl₂, each have a shift that is fitted to measured formation enthalpies.", "The density takes Pu's mass number as 244.", "A label such as Cl1 counts that element's sites, in the structure's order.", "The formation energy is relative to bcc Li, fcc Ca, Pu's fitted energy and Cl₂'s fitted energy.", "Our list of phases has no other structure of this formula, so none was compared.", "The moments on plutonium are the spins alone, without the orbital moment, which opposes the spin and is usually as large or larger. The real moments on plutonium, and their order, may be quite different, or they may vanish.", "Plutonium has no stable isotope, so this crystal is radioactive.", "The formation energy isn't corrected for spin–orbit coupling.", "In our tests on NpO₂ and PuO₂, the gap in r²SCAN+U was 0.9 to 1.4 eV too narrow (against the measured gaps in McCleskey et al., J. Appl. Phys. 113, 013515, 2013).", "r²SCAN+U can choose the wrong magnetic order, or give one to a crystal that really has none."], "caution": "Some of these results are doubtful; see the notes after them.", "structure": {"cell": {"a": 6.449, "b": 6.575, "c": 8.277, "alpha": 73.87, "beta": 88.92, "gamma": 78.28}, "sites": [["Li", "2i", 0.4523, 0.3624, 0.173], ["Ca", "1a", 0, 0, 0], ["Pu", "1b", 0, 0, 0.5], ["Cl", "2i", 0.1191, 0.2192, 0.6865], ["Cl", "2i", 0.112, 0.2397, 0.2064], ["Cl", "2i", 0.3688, 0.7492, 0.5586], ["Cl", "2i", 0.383, 0.7375, 0.0545]], "relaxed_in": "r²SCAN+U (U = 1 eV on Pu)", "before_relaxation": {"source": "a calculated one from the Alexandria database", "space_group": "P-1", "cell": {"a": 6.593, "b": 6.858, "c": 8.283, "alpha": 73.55, "beta": 89.36, "gamma": 77.76}, "sites": [["Li", "2i", 0.454, 0.3598, 0.174], ["Ca", "1a", 0, 0, 0], ["Pu", "1b", 0, 0, 0.5], ["Cl", "2i", 0.1215, 0.2081, 0.6846], ["Cl", "2i", 0.1323, 0.2176, 0.212], ["Cl", "2i", 0.3542, 0.7438, 0.5577], ["Cl", "2i", 0.3685, 0.7258, 0.053]]}}, "values": {"formation_energy_eV_per_atom": -2.188, "energy_above_hull_meV_per_atom": 25, "band_gap_eV": 1.58, "gap_is_direct": false, "least_direct_gap_eV": 1.6, "density_g_per_cm3": 2.93, "volume_Å3_per_atom": 27.49, "magnetic_order": "ferromagnetic", "kind_of_order_is_decided_in_this_method": false, "net_moment_μB_per_formula_unit": 4.0, "band_gap_with_spin_orbit_eV": 1.63, "dimensions_of_bonding": 3, "is_polar": false, "nearest_neighbours_Å": {"Li–Cl": 2.33, "Pu–Cl": 2.57, "Ca–Cl": 2.68}, "neighbours": {"Li": "4 Cl at 2.33 to 2.47 Å [LiCl₄ tetrahedron, angles 98 to 120°]", "Ca": "6 Cl (2 at 2.68, 2 at 2.77 and 2 at 2.82 Å) [CaCl₆ octahedron, angles 78 to 102°]", "Pu": "6 Cl (2 at 2.57, 2 at 2.60 and 2 at 2.68 Å) [PuCl₆ octahedron, angles 84 to 96°]", "Cl1": "1 Pu at 2.60 Å and 1 Ca at 2.77 Å", "Cl2": "1 Li at 2.47 Å, 1 Pu at 2.68 Å and 1 Ca at 2.82 Å", "Cl3": "1 Li at 2.38 Å and 1 Pu at 2.57 Å", "Cl4": "2 Li at 2.33 and 2.34 Å (82° apart) and 1 Ca at 2.68 Å"}, "shortest_distances_of_other_pairs_Å": {"Li–Li": 3.06}, "lowest_mixture_of_other_formulas": [{"formula": "Li2PuCl6", "space_group": "P4_2/mnm", "share_of_atoms": 0.75, "formation_energy_eV_per_atom": -2.042, "structure_is_from": "Alexandria"}, {"formula": "CaCl2", "space_group": "Pbcn", "share_of_atoms": 0.25, "formation_energy_eV_per_atom": -2.724, "structure_is_from": "the Materials Project"}], "energy_above_that_mixture_meV_per_atom": 25}, "notes_on_the_results": {"notes": ["The lowest orders that were compared lie within 1 meV per magnetic atom of each other, so in this method the crystal would order only below about 10 K, if at all, unless other pairs of spins couple more strongly.", "Through its 4 Cl, Li shares an edge with 1 Li, and corners with 3 Ca and 2 Pu. Through its 6 Cl, Ca shares edges with 2 Pu, and corners with 6 Li. Through its 6 Cl, Pu shares edges with 2 Ca, and corners with 4 Li.", "The magnetic order is undecided, since the lowest states are too close to rank with confidence.", "Occupations of the f shells' natural orbitals, out of 1 for each spin, with U = 1 eV on Pu: Pu, majority 0.99 × 4, 0.23, 0.18, 0.06 and minority 0.13, 0.12, 0.08, 0.04, 0.03 × 2, 0.00. These 5f orbitals are found without spin–orbit coupling, which would mix them, so the real states are combinations of them.", "The electrons with a U may settle in several states, and this is the lowest that a search found in this cell.", "The band gap is indirect, from Γ to the zone-boundary point k = (0, 0, 0.5). Both edges of the gap belong to the majority spin. The least direct gap within one spin lies at the zone-boundary point k = (0, 0.5, 0). Here k is in the reciprocal axes of the conventional cell."]}, "run_times": {"relaxation_and_ground_state": ["The learned potential PET-OMat, first guess at the structure, which DFT may not use (12 atoms): 8 s on 4 vCPUs (AMD EPYC).", "r²SCAN+U single point, 4 runs (12 atoms, spin-polarised): from 31 s (18 k-points, light settings) to 3.4 min (36 k-points) on 4 vCPUs (Intel Xeon), summing to 7.5 min.", "r²SCAN+U single point, 14 runs (spin-polarised): from 20 s (12 atoms, 40 k-points, light settings) to 3.2 min (24 atoms, 72 k-points) on 16 vCPUs (Intel Xeon), summing to 13 min.", "r²SCAN+U search for the lowest filling of the orbitals, 2 runs (12 atoms, 12 k-points, spin-polarised, light settings): 55 s to 2.7 min each on 4 vCPUs (Intel Xeon).", "r²SCAN+U relaxation (12 atoms, 36 k-points, spin-polarised, 9 steps): 2.8 min on 16 vCPUs (Intel Xeon).", "r²SCAN+U single point with band energies, 2 runs (12 atoms, 144 k-points, spin-polarised): 60 s (bands at 139 k-points) and 2.0 min (bands at 52 k-points) on 16 vCPUs (Intel Xeon).", "r²SCAN+U single point with band energies (12 atoms, 18 k-points, bands at 15 k-points, spin-polarised): 66 s on 4 vCPUs (Intel Xeon).", "r²SCAN+U+SOC single point with band energies (12 atoms, 18 k-points, bands at 15 k-points): 96 s on 16 vCPUs (Intel Xeon).", "Together these used 6.2 vCPU-hours."]}}